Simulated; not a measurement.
{"formula": "LaOsRhB2", "space_group": "F222", "property": "relaxed structure and formation energy", "method": {"name": "r²SCAN", "program": "dft", "known_error": "On alloys and other crystals with few anions or none in our tests, it missed measured formation enthalpies by 0.05 eV per atom and volumes by 1.5% on average. Its competing phases and elements may have used any of our builds. Put on one zero, their energies agreed within 0.13 meV per atom in nine of ten, but about one magnetic run in fifty ended in another state."}, "notes": ["A learned potential took the relaxation's first steps, and DFT finished it. No distortion of lower symmetry was looked for, except any that an order of spins or orbitals brings, so the crystal may be unstable against one.", "The values with spin–orbit coupling rest on a further run, with no atom moved. All the others leave it out.", "The hull is built from a list of measured and predicted phases of these elements, in the same method. Most of those were relaxed by a learned potential and then loosely by DFT, which in a few left the potential's cell as it was.", "In our tests the cohesive energies of 22 transition metals missed by 0.4 eV per atom on average, and a compound carries its elements' errors in proportion.", "The states at the Fermi level are averaged over about 0.1 eV.", "A label such as La1 counts that element's sites, in the structure's order.", "Our list of phases has no other structure of this formula, so none was compared."], "values": {"formation_energy_eV_per_atom": -0.691, "energy_above_hull_meV_per_atom": 0, "cohesive_energy_eV_per_atom": 6.67, "band_gap_eV": 0.0, "states_at_fermi_level_per_eV_per_atom": 0.25, "unenhanced_sommerfeld_coefficient_mJ_per_K2_per_mol_of_atoms": 0.58, "density_g_per_cm3": 9.84, "volume_Å3_per_atom": 15.31, "magnetic_order": "none", "formation_energy_with_spin_orbit_eV_per_atom": -0.682, "band_gap_with_spin_orbit_eV": 0.0, "states_at_fermi_level_with_spin_orbit_per_eV_per_atom": 0.25, "dimensions_of_bonding": 3, "is_polar": false, "nearest_neighbours_Å": {"Os–B": 2.07, "Rh–B": 2.14, "La–B": 2.91, "La–Rh": 3.06}, "neighbours": {"La1": "4 Rh at 3.06 Å, 6 B (2 at 3.07 and 4 at 3.11 Å), 6 Os (4 at 3.47 and 2 at 3.80 Å) and 4 La at 3.83 Å [4 more B at 3.54 Å]", "La2": "6 B (2 at 2.91 and 4 at 3.14 Å), 4 Os at 3.05 Å, 6 Rh (4 at 3.46 and 2 at 3.82 Å) and 4 La at 3.83 Å [4 more B at 3.61 Å]", "Os": "4 B (2 at 2.07 and 2 at 2.11 Å), 2 Rh at 2.82 Å, 1 Os at 2.82 Å and 4 La (2 at 3.05 and 2 at 3.47 Å)", "Rh": "4 B (2 at 2.14 and 2 at 2.21 Å), 1 Rh at 2.77 Å, 2 Os at 2.82 Å and 4 La (2 at 3.06 and 2 at 3.46 Å)", "B1": "2 Os at 2.11 Å, 2 Rh at 2.14 Å and 3 La (1 at 3.07 and 2 at 3.14 Å)", "B2": "2 Os at 2.07 Å, 2 Rh at 2.21 Å and 3 La (1 at 2.91 and 2 at 3.11 Å)"}, "lowest_mixture_of_other_formulas": [{"formula": "LaOs2B2", "space_group": "Fddd", "share_of_atoms": 0.5, "formation_energy_eV_per_atom": -0.518, "structure_is_from": "the Materials Project"}, {"formula": "LaRh2B2", "space_group": "Fddd", "share_of_atoms": 0.5, "formation_energy_eV_per_atom": -0.759, "structure_is_from": "OQMD"}], "energy_above_that_mixture_meV_per_atom": -52}, "structure": {"cell": {"a": 6.344, "b": 9.274, "c": 10.413}, "sites": [["La", "4a", 0, 0, 0], ["La", "4c", 0.25, 0.25, 0.25], ["Os", "8g", 0, 0, 0.3647], ["Rh", "8h", 0.25, 0.25, 0.617], ["B", "8f", 0, 0.3307, 0], ["B", "8i", 0.25, 0.5643, 0.25]], "relaxed_in": "r²SCAN", "before_relaxation": {"source": "a calculated one from the Open Quantum Materials Database", "space_group": "F222", "cell": {"a": 6.389, "b": 9.29, "c": 10.418}, "sites": [["La", "4a", 0, 0, 0], ["La", "4c", 0.25, 0.25, 0.25], ["Os", "8g", 0, 0, 0.3644], ["Rh", "8h", 0.25, 0.25, 0.6169], ["B", "8f", 0, 0.3297, 0], ["B", "8i", 0.25, 0.5627, 0.25]]}}, "notes_on_the_results": {"notes": ["The formation energy is relative to double hcp La, hcp Os, fcc Rh and α-rhombohedral B.", "The relaxed crystal is itself among the listed phases, one from OQMD.", "No lower state came from starting with parallel spins.", "Its electrons could fill whole bands, but these overlap the next by at least 0.89 eV."]}, "run_times": {"relaxation_and_ground_state": ["The learned potential PET-MAD, first guess at the structure, which DFT may not use (10 atoms): 15 s on 4 vCPUs (AMD EPYC).", "r²SCAN single point, 5 runs (10 atoms): from 19 s (4×4×4 k-mesh, spin-polarised) to 69 s (576 k-points) on 4 vCPUs (Intel Xeon), summing to 3.0 min.", "r²SCAN relaxation (10 atoms, 256 k-points, 7 steps): 45 s on 16 vCPUs (Intel Xeon).", "r²SCAN single point with band energies (10 atoms, 7×7×7 k-mesh, bands at 258 k-points): 18 s on 16 vCPUs (Intel Xeon).", "r²SCAN single point with density of states (10 atoms, 5×5×5 k-mesh, 10×10×10 k-mesh for the density of states): 10 s on 16 vCPUs (Intel Xeon).", "r²SCAN+SOC single point with density of states (10 atoms, 5×5×5 k-mesh, 10×10×10 k-mesh for the density of states): 41 s on 16 vCPUs (Intel Xeon).", "Together these used 43 vCPU-minutes."]}}